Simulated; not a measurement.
{"formula": "Sc4NSe2S", "space_group": "P2/m", "property": "orbital make-up of the electronic states", "method": {"name": "r²SCAN, with Löwdin's projections of the states", "program": "our DFT code", "known_error": "In our tests on 61 crystals, our DFT code and VASP agreed within 0.05 eV on a centre and 1 point on a share nine times in ten, but another choice of orbitals often changes a share by 10 to 60% of itself, and typically moves a centre by 0.1 eV, or by 0.3 for an early metal's d and 0.7 for a metal's p."}, "notes": ["Our DFT code projects the states on free atoms' orbitals, made orthogonal by Löwdin's method, and our own script averages over energy, so counts and shares are approximate.", "A shell's centre is the mean energy of the middle 80% of its filled states, over all its element's atoms, and its marks are the means around their 10% and 90% points. Its count includes its share of the bonds, so a formally empty shell has one too.", "What a shell has below the lowest energy that is counted, as in the 2s bands of N, O and F, is left out, so its count can be short.", "Energies are from the Fermi level, and states are counted down to −12 eV. A shell may have gaps between its marks, so its centre is a mean and needn't be a level. Weight in a distant band can pull a mark far out, and the centre too.", "Densities of states are of both spins, and are converged to about 5%, except beside narrow peaks and in dips. Those at the Fermi level are averaged over about 0.1 eV, so beside a steep edge they take in its tail.", "The rest of the states lies in shells that aren't named, such as most elements' outer s, or in no orbital, as between the atoms. Most metals' empty p shells aren't projected on, so their neighbours' counts and shares take in part of that weight.", "The d shell of Sc is wide enough to take in part of the neighbours' states, so its weight in the filled states and at the Fermi level can be too high.", "These states are calculated without spin–orbit coupling, which would split Se 4p."], "structure": {"cell": {"a": 6.301, "b": 3.584, "c": 6.467, "beta": 108.63}, "sites": [["Sc", "2m", 0.2301, 0, 0.794], ["Sc", "2n", 0.2089, 0.5, 0.1998], ["N", "1a", 0, 0, 0], ["Se", "1f", 0, 0.5, 0.5], ["Se", "1g", 0.5, 0, 0.5], ["S", "1e", 0.5, 0.5, 0]], "relaxed_in": "r²SCAN", "starting_structure": "a calculated one from the Alexandria database"}, "values": {"filled_shells": {"Sc 3d": {"electrons_per_atom": 1.7, "centre_eV": -3.17, "lower_mark_eV": -6.1, "upper_mark_eV": -0.3}, "N 2p": {"electrons_per_atom": 4.3, "centre_eV": -4.38, "lower_mark_eV": -5.4, "upper_mark_eV": -3.8}, "Se 4p": {"electrons_per_atom": 4.8, "centre_eV": -4.53, "lower_mark_eV": -6.4, "upper_mark_eV": -2.8}, "S 3p": {"electrons_per_atom": 4.7, "centre_eV": -5.8, "lower_mark_eV": -6.9, "upper_mark_eV": -4.3}}, "states_at_the_fermi_level_per_eV_per_atom": 0.39, "mean_states_per_eV_per_atom_in_ranges_from_the_fermi_level": {"−1.5 to 0 eV": 0.25, "−0.3 to 0 eV": 0.29, "0 to 0.3 eV": 0.38, "0 to 1.5 eV": 0.66}, "shares_at_the_fermi_level_percent": {"Sc 3d": 87, "Se 4p": 5, "N 2p": 1, "S 3p": 1, "the rest": 5}, "states_at_the_fermi_level_per_eV_per_atom_of_its_element": {"Sc 3d": 0.68, "N 2p": 0.043, "Se 4p": 0.075, "S 3p": 0.04}}, "ground_state": {"method": "r²SCAN", "program": "our DFT code", "energy_above_hull_meV_per_atom": 101, "magnetic_order": "none"}, "notes_on_the_results": {"notes": ["Within 1.5 eV of the Fermi level the density of states, per eV and atom and averaged over about 0.1 eV, is highest (1.02) at the upper end of that range. Within 1.5 eV of the Fermi level it is lowest (0.057) at the lower end of that range."]}, "run_times": {"this_property": ["Our DFT code, r²SCAN single point with density of states (8 atoms, 360 k-points, 2,178-point k-mesh for the density of states): 27 s on 16 vCPUs (AMD EPYC)."]}}